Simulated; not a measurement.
{"formula": "ScTi4Se8", "space_group": "C2", "property": "electric field gradients and quadrupole couplings", "method": {"name": "r²SCAN", "program": "dft", "known_error": "In our tests on 74 crystals, none a known magnet or with a U, 83 quadrupole couplings lay typically 10% from the measured ones, but small ones can be far off, and in four salts with nearly degenerate d orbitals Fe's Mössbauer splittings were mostly 1.6 to 3 times too large."}, "notes": ["The gradients are for atoms at rest. Vzz is the tensor's principal value of largest size. A coupling is the size of eQVzz/h, for the isotope's tabulated quadrupole moment Q (Stone, IAEA, INDC(NDS)-0833, 2021). A site's number counts its element's sites in the structure's order.", "The gradients are those of the magnetic state, whose order, uneven filling of the orbitals or slight distortion can give a site a gradient or an asymmetry that the structure's symmetry forbids. Where it makes a site's atoms differ, the largest is given. An NQR line leaves out the hyperfine field of that order, which would split it.", "The remaining notes are on the crystal's structure and ground state.", "r²SCAN can give a metal moments that are too large, or that the real one lacks, and can choose the wrong order."], "caution": "Some of these results are doubtful; see the notes after them.", "values": {"sites": {"Sc": {"Vzz_1e21_V_per_m2": -0.22, "asymmetry": 0.03, "Vzz_axis": "along a", "isotope": "45Sc", "quadrupole_coupling_size_MHz": 1.19, "highest_NQR_line_MHz": 0.254}, "Ti1": {"Vzz_1e21_V_per_m2": -2.16, "asymmetry": 0.31, "isotope": "49Ti", "quadrupole_coupling_size_MHz": 12.9, "highest_NQR_line_MHz": 2.74}, "Ti2": {"Vzz_1e21_V_per_m2": 2.19, "asymmetry": 0.33, "isotope": "49Ti", "quadrupole_coupling_size_MHz": 13.1, "highest_NQR_line_MHz": 2.77}, "Ti3": {"Vzz_1e21_V_per_m2": 1.81, "asymmetry": 0.84, "isotope": "49Ti", "quadrupole_coupling_size_MHz": 10.8, "highest_NQR_line_MHz": 2.14}, "Se1": {"Vzz_1e21_V_per_m2": -1.16, "asymmetry": 0.73}, "Se2": {"Vzz_1e21_V_per_m2": -1.93, "asymmetry": 0.47}, "Se3": {"Vzz_1e21_V_per_m2": -2.84, "asymmetry": 0.21}, "Se4": {"Vzz_1e21_V_per_m2": -1.47, "asymmetry": 0.56}}}, "structure": {"cell": {"a": 12.552, "b": 7.274, "c": 7.594, "beta": 123.68}, "sites": [["Sc", "2a", 0, 0, 0], ["Ti", "2b", 0, 0.5081, 0.5], ["Ti", "2b", 0, 0.9633, 0.5], ["Ti", "4c", 0.2457, 0.7186, 0.5008], ["Se", "4c", 0.0023, 0.7286, 0.7574], ["Se", "4c", 0.0043, 0.2319, 0.2714], ["Se", "4c", 0.2454, 0.9739, 0.7328], ["Se", "4c", 0.2456, 0.4749, 0.7431]], "relaxed_in": "r²SCAN", "starting_structure": "a calculated one from the Alexandria database"}, "ground_state": {"method": "r²SCAN", "program": "dft", "energy_above_hull_meV_per_atom": 17, "magnetic_order": "antiferromagnetic"}, "notes_on_the_results": {"notes": ["At Ti1, Ti2, Ti3, Se1, Se2, Se3 and Se4, a coarser mesh of k-points may change the gradient by up to a quarter, or by 0.04 × 10²¹ V/m² where it is small.", "Where the asymmetry is near 1, Vzz's sign and axis say little.", "The remaining notes are on the crystal's structure and ground state.", "The crystal's relaxation began in space group R-3m with 13 atoms in the primitive cell, and didn't keep that symmetry.", "Against the structure on which the magnetic orders were first compared, the lowest one's relaxation shifts atoms by up to 0.21 Å.", "The ground state's bands, in r²SCAN, touch or overlap only slightly, and that functional can close a real gap."]}, "run_times": {"this_property": ["r²SCAN single point with electric field gradients, 2 runs (26 atoms, spin-polarised): 2.2 min (96 k-points) and 4.4 min (200 k-points) on 16 vCPUs (AMD EPYC)."]}}